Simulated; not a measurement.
{"formula": "CuNiRhS4", "space_group": "Imma", "property": "optical response and colour of a metal", "method": {"name": "r²SCAN", "program": "dft", "known_error": "In our tests on 21 metals, its reflectance near 633 nm missed the measured one by 4 percentage points in the median, but by 19 to 28 in copper, TiN and AuAl₂, and in an earlier test by 38 in VN."}, "notes": ["The spectrum is that of independent particles, without local fields or spin–orbit coupling. The free electrons' damping isn't calculated, but taken as 0.1 eV. The transitions between bands are smeared by 0.1 eV, and their lifetimes, which would smooth peaks and dips, are left out.", "A reflectance is a flat surface's at normal incidence, and the colour is that of its mirror reflection in daylight. They and ε are means over polarisations. The film is free-standing and has that mean ε, and the sunlight is AM1.5G. The sphere is far smaller than the wavelength, and a value for a range is a mean over photon energy. The dip is the lowest clear local minimum from 390 to 750 nm, and its place is only rough.", "The lowest plasmon is taken as the first energy at which ε₁ rises through zero with an ε₂ under 2, or under 5 if that zero is sharp. The strongest peak of energy loss can lie far higher. Over 8 eV ε₁ often grazes zero, so the plasmon can be many eV wide, and another zero could have counted. Its energy hasn't been tested against measurement."], "structure": {"cell": {"a": 6.835, "b": 6.874, "c": 9.653}, "sites": [["Cu", "4e", 0, 0.25, 0.6239], ["Ni", "4c", 0.25, 0.25, 0.25], ["Rh", "4a", 0, 0, 0], ["S", "8h", 0, 0.0265, 0.2435], ["S", "8i", 0.2328, 0.25, 0.0142]], "relaxed_in": "r²SCAN", "starting_structure": "a calculated one from the Alexandria database"}, "values": {"unscreened_plasma_energy_of_free_electrons_eV": 1.04, "least_unscreened_plasma_energy_over_polarisations_eV": 0.89, "polarisation_of_plasmon_and_onset": "along a", "lowest_plasmon_eV": 21.62, "interband_onset_eV": null, "reflectance_percent": {"450 nm": 48, "550 nm": 41, "633 nm": 39, "650 nm": 39}, "permittivity_at_633_nm": {"ε1": 9.0, "ε2": 12}, "dip_in_reflectance": {"wavelength_nm": 740, "reflectance_percent": 39}, "interband_ε2": {"0.5 eV": 23, "0.75 eV": 18, "1 eV": 19, "1.25 eV": 19, "1.5 eV": 15, "2 eV": 12, "3 eV": 15, "5 eV": 5.9}, "colour_CIELAB": {"L*": 70, "a*": 1, "b*": -7, "C*": 7}, "sunlight_absorbed_by_an_opaque_piece_percent": 56, "daylight_through_a_10_nm_film_percent": 32, "width_of_hyperbolic_range_eV": 0.0, "absorption_of_a_small_sphere_in_water_um2_per_um3": {"400 to 700 nm": 12, "700 to 1350 nm": 5.6}, "mean_interband_ε2_from_800_to_2500_nm": 19}, "ground_state": {"method": "r²SCAN", "program": "dft", "energy_above_hull_meV_per_atom": 0, "magnetic_order": "none"}, "notes_on_the_results": {"notes": ["The free electrons' plasma energy is 1.04 eV (1.2 along a, 1.1 along b and 0.9 along c). The plasmon is given for light polarised along a, where the crystal conducts best. That polarisation's ε₁ first rises through zero at 0.17 eV, but with an ε₂ of 37 that is too damped to count as a plasmon. The lowest zero that is sharp, or has little loss, is the plasmon at 21.62 eV.", "Up to 8 eV, the mean ε₂ of the transitions between bands has local peaks of 24 at 0.5 eV, 17 at 2.7 eV and 5.4 at 6.6 eV. For light polarised along a, the ε₂ of the transitions between bands is already over 1 at 0.3 eV, the lowest energy that is looked at, so no onset is given. A clear window, in which it stays under 1 just above the plasmon, is looked for only where the plasmon lies under 5 eV.", "At 633 nm, depending on the polarisation, it reflects 41% along a, 37% along b and 40% along c, a contrast of 3 points by the unrounded values.", "Between 0.5 and 5 eV, a small sphere of it in water absorbs with its most prominent peak at 3.92 eV, where its cross-section for each volume is 52 μm² per μm³ and ε is −0.53 + 5.9i for the polarisation that absorbs most. By 5 eV that cross-section has risen further, to 63. The sphere's plasmon needs ε₁ near −3.5 and a small ε₂.", "From 4.89 eV to 5.27 eV, ε₁ is negative for one polarisation and positive for another, and that is the widest of several such stretches. But to count as hyperbolic it has to be larger in size than ε₂ in both, and no such range is 0.05 eV wide. Within that stretch it comes nearest at 5.08 eV, where ε is 1.1 + 5.5i along a, −0.97 + 5.3i along b and 0.23 + 5.4i along c."]}, "run_times": {"this_property": ["r²SCAN single point with independent-particle optics (14 atoms, 300 k-points, 150-point k-mesh for the optics, 167 bands, k·p interpolation between the k-points): 2.4 min on 4 vCPUs (AMD EPYC)."]}}